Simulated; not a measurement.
{"formula": "Sr3La4O9", "space_group": "R3", "property": "phonon spectrum", "method": {"name": "harmonic phonons by finite displacements in r²SCAN", "program": "The DFT code for the forces and phonopy 4.13 for the interpolation, with our own scripts for the force constants and sums", "known_error": "In our tests of r²SCAN on insulators without moments, the highest optical frequency at Γ, without any longitudinal shift, was typically 1.3% from the measured one (91 crystals) and the entropy at 298 K 1.2% (62), with nine in ten within about 6 and 4%, but one soft polar mode was 30% too low."}, "notes": ["The force constants are from frozen waves at 4 distinct wavevectors, on a superlattice that is at least 12 Å across.", "The LO–TO splitting is from Born charges and ε∞ found by perturbation theory with r²SCAN.", "The optical frequencies at Γ are without the shift of the longitudinal modes.", "The sums over the modes are given whether or not the crystal survives to each temperature, and leave out anharmonicity and thermal expansion.", "An instability between the calculated wavevectors could be missed, as could a weak one to a uniform strain.", "The Debye temperature is that of a Debye spectrum with the same mean frequency, and can lie far from the usual one, which rests on the sound waves.", "The dispersion's lines are in the reciprocal axes of the conventional cell, and run from Γ up to the wave that doubles the primitive cell. A point with * is interpolated, which is least sure for the lowest branches, and can make a real mode imaginary. At ζ = 0 the longitudinal modes have their shift for that direction.", "Wavevectors q are in the reciprocal axes of the conventional cell.", "The remaining notes are on the crystal's structure and ground state.", "The gap in r²SCAN is typically 20 to 30% too narrow, by our tests."], "caution": "Some of these results are doubtful; see the notes after them.", "values": {"has_imaginary_modes": null, "highest_frequency_cm-1": 599, "optical_frequencies_at_gamma_cm-1": [40, 40, 71, 73, 73, 91, 101, 101, 112, 112, 117, 124, 154, 154, 167, 170, 170, 177, 185, 185, 190, 190, 190, 225, 225, 227, 256, 285, 285, 305, 305, 321, 327, 327, 344, 344, 357, 369, 376, 376, 387, 387, 456, 549, 598], "highest_longitudinal_frequency_at_gamma_cm-1": 599, "frequencies_at_zone_boundary_cm-1": {"q = (0, 0, 3/2)": [16, 16, 44, 44, 69, 72, 72, 88, 89, 89, 94, 103, 118, 126, 126, 145, 154, 154, 168, 168, 181, 181, 192, 192, 212, 226, 226, 239, 256, 281, 286, 286, 302, 302, 323, 328, 328, 345, 345, 366, 371, 371, 390, 390, 395, 542, 582, 591], "q = (1/2, 0, 1/2)": [48, 51, 58, 65, 69, 73, 75, 87, 91, 98, 102, 105, 116, 117, 122, 129, 134, 145, 150, 155, 166, 168, 194, 197, 200, 208, 227, 237, 255, 258, 275, 284, 288, 291, 299, 317, 321, 342, 356, 363, 379, 396, 408, 416, 493, 524, 561, 564], "q = (0, 1/2, 1)": [50, 54, 61, 67, 71, 76, 86, 89, 90, 98, 101, 104, 110, 112, 117, 123, 141, 144, 151, 163, 167, 175, 182, 192, 205, 209, 219, 235, 252, 266, 272, 284, 286, 295, 297, 316, 318, 347, 363, 365, 374, 394, 410, 421, 491, 519, 550, 572]}, "dispersion_cm-1": {"(ζ, 0, 0)": {"ζ = 0": [0, 0, 0, 40, 58, 71, 73, 74, 91, 101, 108, 112, 117, 124, 129, 154, 156, 167, 170, 171, 177, 185, 186, 190, 190, 191, 225, 227, 230, 256, 285, 300, 305, 321, 323, 327, 337, 344, 357, 365, 369, 376, 387, 387, 456, 544, 549, 598], "ζ = 3/4*": [35, 48, 53, 64, 68, 72, 79, 85, 90, 93, 98, 104, 118, 124, 133, 136, 140, 149, 154, 161, 167, 183, 190, 198, 203, 213, 224, 233, 250, 257, 279, 287, 293, 301, 308, 321, 326, 344, 358, 365, 377, 389, 397, 403, 455, 534, 564, 580], "ζ = 3/2": [50, 54, 61, 67, 71, 76, 86, 89, 90, 98, 101, 104, 110, 112, 117, 123, 141, 144, 151, 163, 167, 175, 182, 192, 205, 209, 219, 235, 252, 266, 272, 284, 286, 295, 297, 316, 318, 347, 363, 365, 374, 394, 410, 421, 491, 519, 550, 572]}, "(ζ, ζ, 0)": {"ζ = 0": [0, 0, 0, 40, 58, 71, 73, 74, 91, 101, 108, 112, 117, 124, 129, 154, 156, 167, 170, 171, 177, 185, 186, 190, 190, 191, 225, 227, 230, 256, 285, 300, 305, 321, 323, 327, 337, 344, 357, 365, 369, 376, 387, 387, 456, 544, 549, 598], "ζ = 1/3*": [42, 51, 63, 69, 72, 74, 80, 81, 86, 90, 94, 102, 109, 112, 119, 125, 134, 152, 159, 163, 173, 181, 186, 193, 200, 208, 215, 237, 258, 263, 274, 282, 289, 293, 294, 301, 316, 348, 361, 362, 369, 398, 416, 418, 503, 516, 561, 562], "ζ = 1/2": [50, 54, 61, 67, 71, 76, 86, 89, 90, 98, 101, 104, 110, 112, 117, 123, 141, 144, 151, 163, 167, 175, 182, 192, 205, 209, 219, 235, 252, 266, 272, 284, 286, 295, 297, 316, 318, 347, 363, 365, 374, 394, 410, 421, 491, 519, 550, 572]}, "(0, 0, ζ)": {"ζ = 0": [0, 0, 0, 40, 40, 72, 73, 73, 93, 101, 101, 112, 112, 120, 128, 154, 154, 170, 170, 177, 185, 185, 187, 190, 190, 225, 225, 226, 248, 285, 285, 305, 305, 315, 322, 327, 327, 344, 344, 360, 376, 376, 387, 387, 390, 543, 572, 599], "ζ = 3/4*": [11, 14, 34, 48, 52, 67, 72, 80, 88, 92, 97, 111, 117, 123, 137, 150, 152, 156, 170, 170, 180, 183, 190, 193, 204, 225, 226, 231, 253, 285, 287, 295, 299, 307, 326, 326, 328, 344, 346, 363, 372, 375, 388, 389, 392, 542, 576, 596], "ζ = 3/2": [16, 16, 44, 44, 69, 72, 72, 88, 89, 89, 94, 103, 118, 126, 126, 145, 154, 154, 168, 168, 181, 181, 192, 192, 212, 226, 226, 239, 256, 281, 286, 286, 302, 302, 323, 328, 328, 345, 345, 366, 371, 371, 390, 390, 395, 542, 582, 591]}}, "density_of_states": {"bin_width_cm-1": 40, "percent_of_modes": [1, 12, 15, 11, 10, 8, 6, 11, 6, 8, 3, 1, 1, 3, 3]}, "mean_frequency_cm-1": 229, "mean_frequency_by_element_cm-1": {"Sr": 127, "La": 137, "O": 303}, "debye_temperature_of_the_mean_frequency_K": 439, "widest_gap_cm-1": 13, "branch_groups": [{"branches": 45, "range_cm-1": [0, 503], "kinetic_energy_percent": {"O": 54, "La": 26, "Sr": 20}}, {"branches": 3, "range_cm-1": [516, 599], "kinetic_energy_percent": {"O": 96}}], "zero_point_energy_meV_per_atom": 42.5, "vibrational_free_energy_meV_per_atom": {"50 K": 42, "100 K": 39, "200 K": 22, "298 K": -4, "600 K": -124, "1000 K": -341}, "vibrational_entropy_J_per_K_mol_atoms": {"50 K": 3.4, "100 K": 9.9, "200 K": 21.1, "298 K": 29.4, "600 K": 45.7, "1000 K": 58.2}, "isochoric_heat_capacity_J_per_K_mol_atoms": {"50 K": 6.2, "100 K": 12.7, "200 K": 19.4, "298 K": 22.0, "600 K": 24.1, "1000 K": 24.6}, "isochoric_specific_heat_at_298_K_J_per_g_K": 0.366, "mean_on_site_force_constant_N_per_m": {"Sr": 106, "La": 204, "O": 104}, "rms_displacement_along_one_axis_at_298_K_Å": null, "rms_displacement_along_one_axis_at_0_K_Å": null, "rms_displacement_by_axis_at_298_K_Å": null}, "structure": {"cell": {"a": 6.197, "c": 26.864}, "sites": [["Sr", "3a", 0, 0, 0], ["Sr", "3a", 0, 0, 0.1804], ["Sr", "3a", 0, 0, 0.5676], ["La", "3a", 0, 0, 0.3085], ["La", "3a", 0, 0, 0.4365], ["La", "3a", 0, 0, 0.7412], ["La", "3a", 0, 0, 0.8727], ["O", "9b", 0.0002, 0.6186, 0.1522], ["O", "9b", 0.0206, 0.6443, 0.0376], ["O", "9b", 0.0496, 0.3376, 0.9239]], "relaxed_in": "r²SCAN", "starting_structure": "a calculated one from the Alexandria database"}, "ground_state": {"method": "r²SCAN", "program": "dft", "energy_above_hull_meV_per_atom": 113, "magnetic_order": "none"}, "notes_on_the_results": {"notes": ["The zone's boundary is listed only where a wave doubles the cell. The softest mode there has 39% of its kinetic energy on O, 37% on La and 23% on Sr, and moves the atoms mostly perpendicular to c. O moves furthest.", "A mode at Γ or on the zone's boundary is too soft, beside the calculation's noise, to be sure of its frequency or that it's real, so the displacements are unsettled and may be far off, and the sums at 50 to 200 K are less sure than the rest.", "The remaining notes are on the crystal's structure and ground state.", "Another structure of this formula, one from the Materials Project in space group Cc, lies 74 meV per atom below the crystal."]}, "run_times": {"this_property": ["r²SCAN single point, 33 runs (16 atoms, 32 k-points): 17 to 25 s each on 4 vCPUs (AMD EPYC), summing to 12 min.", "r²SCAN single point, 112 runs (32 atoms, 16 k-points): 10 to 18 s each on 16 vCPUs, summing to 26 min.", "r²SCAN DFPT permittivity and Born charges with their ground state (16 atoms, 32 k-points, further k-points of its own for the field's response): 15 s on 16 vCPUs (AMD EPYC).", "phonopy, phonon spectrum and thermal properties from given force constants (16 atoms): 7 s on 4 vCPUs (AMD EPYC).", "phonopy, phonon density of states from given force constants (16 atoms): 4 s on 4 vCPUs (AMD EPYC).", "phonopy, phonon dispersion from given force constants (16 atoms): 2 s on 4 vCPUs (AMD EPYC).", "Together these used 8.0 vCPU-hours."]}}